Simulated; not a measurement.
{"formula": "MgBeSi2P4", "space_group": "I-4", "property": "Seebeck coefficient against doping and temperature", "of": {"carriers": "electrons"}, "method": {"name": "Boltzmann equation at a constant relaxation time, on r²SCAN's bands with spin–orbit coupling", "program": "The DFT code and BoltzTraP2 26.3.1", "known_error": "In our only tests with gaps over 1 eV in r²SCAN, on three oxides and TiCoSb, whose gaps reach 2.2 eV, it fell short of all 14 measured coefficients, typically by a third."}, "notes": ["BoltzTraP2 interpolated the bands from 424 k-points that symmetry leaves distinct, and misses further points near the edges by about 2 meV.", "Each mass is that of one parabolic band with as many electrons and the same conductivity or Seebeck coefficient.", "The values without an axis are for grains of all orientations side by side.", "While one sign of carrier conducts, the coefficient depends on how the relaxation time changes with energy, and not on its length. The second set of values has scattering in proportion to the density of states, which in doped crystals missed measurements by more, nearly always falling short, and sometimes had the wrong sign.", "Doping only moves the Fermi level in the static crystal's bands, which is crude at 10²¹ per cm³. Phonon drag and polarons are left out, and whether the crystal can be so doped or so heated isn't calculated.", "The remaining notes are on the crystal's structure and ground state.", "The gap in r²SCAN is typically 20 to 30% too narrow, by our tests."], "caution": "Some of these results are doubtful; see the notes after them.", "structure": {"cell": {"a": 5.368, "c": 10.417}, "sites": [["Mg", "2a", 0, 0, 0], ["Be", "2c", 0, 0.5, 0.25], ["Si", "2b", 0, 0, 0.5], ["Si", "2d", 0, 0.5, 0.75], ["P", "8g", 0.2288, 0.2354, 0.3657]], "relaxed_in": "r²SCAN", "starting_structure": "a calculated one from the Open Quantum Materials Database"}, "values": {"net_doping_per_cm3": [1e+18, 1e+19, 1e+20, 1e+21], "seebeck_coefficient_microvolt_per_K": {"300 K": [-380, -193, -86, -35], "600 K": [-502, -310, -163, -68], "900 K": [-592, -398, -225, -100]}, "seebeck_coefficient_with_scattering_by_density_of_states_microvolt_per_K": {"300 K": [-328, -147, -9, -9], "600 K": [-415, -222, -59, -21], "900 K": [-477, -282, -108, -34]}, "seebeck_coefficient_by_axis_microvolt_per_K": {"a": {"300 K": [-379, -192, -79, -36], "600 K": [-494, -302, -153, -71], "900 K": [-582, -388, -217, -104]}, "c": {"300 K": [-386, -199, -108, -33], "600 K": [-531, -340, -193, -63], "900 K": [-623, -427, -248, -90]}}, "conductivity_over_relaxation_time_1e18_per_ohm_m_s": {"300 K": [0.072, 0.71, 6.8, 54], "600 K": [0.069, 0.68, 6.5, 52], "900 K": [0.064, 0.64, 6.2, 51]}, "conductivity_over_relaxation_time_by_axis_1e18_per_ohm_m_s": {"a": {"300 K": [0.087, 0.86, 7.9, 54], "600 K": [0.081, 0.8, 7.3, 53], "900 K": [0.073, 0.72, 6.7, 52]}, "c": {"300 K": [0.04, 0.41, 4.5, 53], "600 K": [0.044, 0.44, 4.9, 50], "900 K": [0.047, 0.48, 5.0, 47]}}, "undoped_seebeck_coefficient_microvolt_per_K": {"900 K": -290}, "undoped_seebeck_coefficient_with_scattering_by_density_of_states_microvolt_per_K": {"900 K": -823}, "undoped_seebeck_coefficient_by_axis_microvolt_per_K": {"a": {"900 K": -352}, "c": {"900 K": -131}}, "undoped_conductivity_over_relaxation_time_1e18_per_ohm_m_s": {"900 K": 0.00063}, "undoped_conductivity_over_relaxation_time_by_axis_1e18_per_ohm_m_s": {"a": {"900 K": 0.00068}, "c": {"900 K": 0.00053}}, "undoped_carriers_of_each_sign_per_cm3": {"900 K": 6600000000000000.0}, "fermi_level_above_the_conduction_band_bottom_eV": {"300 K": [-0.05, 0.02, 0.17, 0.43], "600 K": [-0.16, -0.03, 0.14, 0.42], "900 K": [-0.3, -0.12, 0.09, 0.4]}, "conductivity_mass_in_electron_masses": {"300 K": [0.39, 0.4, 0.42, 0.52], "600 K": [0.41, 0.41, 0.43, 0.54], "900 K": [0.44, 0.44, 0.46, 0.56]}, "seebeck_mass_in_electron_masses": {"300 K": [0.41, 0.42, 0.65, 1.2], "600 K": [0.53, 0.55, 0.75, 1.2], "900 K": [0.72, 0.73, 0.85, 1.2]}, "highest_power_factor_over_relaxation_time_1e10_W_per_m_K2_s": {"300 K": 7.9, "600 K": 25, "900 K": 50}, "doping_at_that_power_factor_per_cm3": {"300 K": 2e+20, "600 K": 5e+20, "900 K": 9e+20}, "seebeck_coefficient_at_that_power_factor_microvolt_per_K": {"300 K": -70, "600 K": -92, "900 K": -105}, "with_a_coefficient_of_at_least_100_microvolt_per_K": {"highest_power_factor_over_relaxation_time_1e10_W_per_m_K2_s": {"300 K": 3.2, "600 K": 25}, "doping_at_that_power_factor_per_cm3": {"300 K": 5e+19, "600 K": 4e+20}, "seebeck_coefficient_at_that_power_factor_microvolt_per_K": {"300 K": -100, "600 K": -101}}, "gap_of_these_bands_eV": 1.56}, "ground_state": {"method": "r²SCAN", "program": "dft", "energy_above_hull_meV_per_atom": 54, "magnetic_order": "none"}, "notes_on_the_results": {"notes": ["The bands have a gap of 1.56 eV, against a gap of 1.57 eV without spin–orbit coupling.", "Within 0.3 eV of their bottom, the conduction bands have minima at Γ (one valley) and at a point near k = (0.14, 0, 1) (4 valleys, 0.19 eV higher). Here k is in the reciprocal axes of the conventional cell. Valleys with a barrier of under 15 meV between them count as one.", "The undoped values hang on the gap, and the coefficient above all on the assumption that electrons and holes have the same relaxation time. At 900 K they hold only for a perfect crystal, since a real one's defects can outnumber so few carriers. At 900 K the coefficient can be tens of μV/K off, since the sums count no state over 18 kT from the Fermi level. At 300 and 600 K the gap is too wide for the sums to give them.", "The highest power factor is sought among the dopings of 10¹⁷ to 10²¹ per cm³ that give the coefficient the carriers' own sign, and leave the Fermi level within 0.5 eV of the gap. At 300 and 600 K its coefficient is under 100 μV/K in size, so the carriers' own conduction of heat would leave a poor thermoelectric."]}, "run_times": {"this_property": ["r²SCAN+SOC single point with band energies, 3 runs (8 atoms, 75 k-points): from 7 s (bands at 39 k-points) to 25 s (bands at 243 k-points) on 16 vCPUs (AMD EPYC), summing to 54 s.", "r²SCAN+SOC single point with band energies (8 atoms, 75 k-points, bands at 9 k-points): 11 s on 4 vCPUs (AMD EPYC).", "BoltzTraP2, band interpolation and Boltzmann transport (8 atoms, 14 bands, 424 irreducible k-points): 22 s on 4 vCPUs (AMD EPYC).", "BoltzTraP2, band interpolation and search for valleys (8 atoms, 14 bands, 424 irreducible k-points): 24 s on 4 vCPUs (AMD EPYC).", "Together these used 18 vCPU-minutes."]}}